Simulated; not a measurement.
{"formula": "Cu3Si", "space_group": "P6_3/mmc", "property": "plasma frequency and Fermi velocity", "method": {"name": "r²SCAN", "program": "The DFT code and BoltzTraP2 26.3.1", "known_error": "In our tests on 28 metals, its plasma frequencies missed the measured ones by 13% in the median and were mostly too high, most of all in the magnets Fe and FeSn, at 1.7 and 2.6 times the measured."}, "notes": ["BoltzTraP2 interpolated the bands from 165 irreducible k-points. The sums over the Fermi surface are at 300 K, without spin–orbit coupling. The plasma frequency is Drude's, unscreened. All electrons are taken to have one mean free path λ, which isn't calculated. Correlations that make electrons heavier are left out."], "caution": "The crystal's structure or ground state is in some doubt; see the notes after the results.", "structure": {"cell": {"a": 3.996, "c": 7.207}, "sites": [["Cu", "2b", 0, 0, 0.25], ["Cu", "4f", "1/3", "2/3", 0.5806], ["Si", "2c", "1/3", "2/3", 0.25]], "relaxed_in": "r²SCAN", "starting_structure": "a calculated one from the Alexandria database"}, "values": {"plasma_frequency_eV": 6.5, "rms_fermi_velocity_1e5_m_per_s": 9.03, "resistivity_times_mean_free_path_1e-16_ohm_m2": 10.7, "lowest_plasma_frequency_eV": 5.48, "highest_plasma_frequency_eV": 6.95, "resistivity_times_mean_free_path_along_best_axis_1e-16_ohm_m2": 9.55, "resistivity_times_mean_free_path_along_worst_axis_1e-16_ohm_m2": 14.3}, "ground_state": {"method": "r²SCAN", "program": "dft", "energy_above_hull_meV_per_atom": 56, "magnetic_order": "none"}, "notes_on_the_results": {"notes": ["The plasma frequency is 6.95 eV in the ab plane and 5.48 along c, with a root mean square of 6.50. On their own k-mesh, these sums have 0.25 states per eV and atom at the Fermi level.", "The resistivity times λ is 9.55 × 10⁻¹⁶ Ω m² in the ab plane and 14.3 along c, with a harmonic mean of 10.7.", "The remaining notes are on the crystal's structure and ground state.", "Another structure of this formula, one built by analogy in space group Pmmn, lies 44 meV per atom below the crystal."]}, "run_times": {"this_property": ["r²SCAN single point with band energies, 2 runs (8 atoms, 600 k-points): 12 s (bands at 76 k-points) and 17 s (bands at 165 k-points) on 4 vCPUs (AMD EPYC).", "r²SCAN single point with band energies (8 atoms, 600 k-points, bands at 320 k-points): 11 s on 16 vCPUs (AMD EPYC).", "BoltzTraP2, band interpolation and Boltzmann transport, 2 runs (8 atoms, 6 bands): 13 s (76 irreducible k-points) and 14 s (165 irreducible k-points) on 4 vCPUs (Intel Xeon).", "Together these used 6.7 vCPU-minutes."]}}